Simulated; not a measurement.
{"formula": "Ba5Ag2", "space_group": "C2/c", "property": "surface energy and work function", "of": {"face": "(1 0 0)", "termination": "Ba, with Ag at 2.08 Å beneath it as cut"}, "method": {"name": "r²SCAN on a slab", "program": "dft", "known_error": "In our r²SCAN tests on four faces of Fe and Ni, work functions were 0.25 to 1.0 eV too low, and Fe's mean surface energy matched measurement; other magnets' are untested."}, "notes": ["The slab was started in the crystal's magnetic order, and no other was tried at the face.", "The surface stress is rough: in our test on one face of a metal, it went from 0.8 to 1.9 N/m with the mesh and the thickness.", "The cut breaks 14.6 Ba–Ba (4.30 to 4.38 Å) and 5.8 Ba–Ag (3.91 Å) bonds per nm², for the two new faces together.", "The slab is bare and stoichiometric. A learned potential (PET-OMat) chose its cut and starting positions, from which r²SCAN relaxed it. A reconstruction may have been missed, and no other thickness was tried.", "The remaining notes are on the crystal's structure and ground state.", "r²SCAN can give a metal moments that are too large, or that the real one lacks, and can choose the wrong order."], "caution": "Some of these results are doubtful; see the notes after them.", "structure": {"cell": {"a": 19.852, "b": 7.871, "c": 8.698, "beta": 97.5}, "sites": [["Ba", "4e", 0, 0.0736, 0.25], ["Ba", "8f", 0.0942, 0.3999, 0.9214], ["Ba", "8f", 0.2151, 0.075, 0.3171], ["Ag", "8f", 0.1094, 0.1981, 0.5802]], "relaxed_in": "r²SCAN", "starting_structure": "a calculated one from the Alexandria database", "slab": {"atoms": 28, "thickness_A": 19.7, "surface_cell": {"a": 7.87, "b": 8.7, "gamma": 90.0}}}, "values": {"surface_energy_J_per_m2": 0.36, "work_function_eV": 2.36, "tensile_surface_stress_averaged_over_directions_N_per_m": 0.1, "outer_atoms_move_out_from_slab_middle_A": {"Ba": -0.23}}, "ground_state": {"method": "r²SCAN", "program": "dft", "energy_above_hull_meV_per_atom": 4, "magnetic_order": "ferromagnetic", "kind_of_order_is_decided_in_this_method": false}, "notes_on_the_results": {"notes": ["The atoms of so soft a crystal can stay where the learned potential left them, with forces under the limit, so the outer atoms' moves are unsure.", "Another cut of this face gives 0.4 J/m².", "The remaining notes are on the crystal's structure and ground state.", "The magnetic order is undecided, since the lowest states are too close to rank with confidence."]}, "run_times": {"this_property": ["The learned potential PET-OMat, first guess at the structure, which DFT may not use (14 atoms): 6 s on 4 vCPUs (Intel Xeon).", "The learned potential PET-OMat, screening and relaxations of candidate slabs, 3 runs (at most 96 atoms): from 35 s (1 face) to 3.5 min (14 faces) on 16 vCPUs, summing to 5.0 min.", "r²SCAN relaxation in a fixed cell, 5 runs (spin-polarised, cell with vacuum): from 5.0 min (28 atoms, 25 k-points, 5 steps) to 23 min (56 atoms, 15 k-points, 6 steps) on 16 vCPUs, summing to 60 min.", "r²SCAN single point, 9 runs (spin-polarised): from 1.8 min (14 atoms, 7×7×7 k-mesh) to 18 min (28 atoms, 42 k-points, cell with vacuum) on 16 vCPUs, summing to 56 min.", "Together these used 32 vCPU-hours.", "These runs were for 5 cuts of its faces together."]}}